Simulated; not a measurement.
{"formula": "Zr3TaN4", "space_group": "R-3m", "property": "optical response and colour of a metal", "method": {"name": "r²SCAN", "program": "dft", "known_error": "In our tests on 21 metals, its reflectance near 633 nm missed the measured one by 4 percentage points in the median, but by 19 to 28 in copper, TiN and AuAl₂, and in an earlier test by 38 in VN."}, "notes": ["The spectrum is that of independent particles, without local fields or spin–orbit coupling. The free electrons' damping isn't calculated, but taken as 0.1 eV. The transitions between bands are smeared by 0.1 eV, and their lifetimes, which would smooth peaks and dips, are left out.", "A reflectance is a flat surface's at normal incidence, and the colour is that of its mirror reflection in daylight. They and ε are means over polarisations. The film is free-standing and has that mean ε, and the sunlight is AM1.5G. The sphere is far smaller than the wavelength, and a value for a range is a mean over photon energy.", "The lowest plasmon is taken as the first energy at which ε₁ rises through zero with an ε₂ under 2, or under 5 if that zero is sharp. The strongest peak of energy loss can lie far higher."], "values": {"unscreened_plasma_energy_of_free_electrons_eV": 8.04, "least_unscreened_plasma_energy_over_polarisations_eV": 7.92, "polarisation_of_plasmon_and_onset": "none, as they are those of the mean ε", "lowest_plasmon_eV": 3.64, "interband_onset_eV": null, "width_of_clear_window_above_plasmon_eV": 0.0, "reflectance_percent": {"450 nm": 82, "550 nm": 90, "633 nm": 93, "650 nm": 93}, "permittivity_at_633_nm": {"ε1": -18, "ε2": 3.1}, "interband_ε2": {"0.5 eV": 80, "0.75 eV": 40, "1 eV": 16, "1.25 eV": 7.9, "1.5 eV": 4.2, "2 eV": 2.2, "3 eV": 1.4, "5 eV": 3.5}, "plasmonic_quality_−ε1/ε2_at_633_nm": 6.0, "colour_CIELAB": {"L*": 96, "a*": 0, "b*": 6, "C*": 6}, "sunlight_absorbed_by_an_opaque_piece_percent": 11, "daylight_through_a_10_nm_film_percent": 51, "width_of_hyperbolic_range_eV": 0.0, "absorption_of_a_small_sphere_in_water_um2_per_um3": {"400 to 700 nm": 46, "700 to 1350 nm": 0.73}, "mean_interband_ε2_from_800_to_2500_nm": 27}, "structure": {"cell": {"a": 3.21, "c": 31.351}, "sites": [["Zr", "3a", 0, 0, 0], ["Zr", "6c", 0, 0, 0.2483], ["Ta", "3b", 0, 0, 0.5], ["N", "6c", 0, 0, 0.1284], ["N", "6c", 0, 0, 0.3761]], "relaxed_in": "r²SCAN", "starting_structure": "a calculated one from the Alexandria database"}, "ground_state": {"method": "r²SCAN", "program": "dft", "energy_above_hull_meV_per_atom": 98, "magnetic_order": "none"}, "notes_on_the_results": {"notes": ["The free electrons' plasma energy is 8.04 eV (8.1 across c and 7.9 along c). With the transitions between bands, the lowest plasmon lies at 3.64 eV, where the mean ε₁ rises through zero and ε₂, with the free electrons' part, is 1.4. By axis, the lowest plasmons are: 3.63 eV across c and 3.64 eV along c.", "The mean ε₂ of the transitions between bands is already over 1 at 0.3 eV, the lowest energy that is looked at, so no onset is given. It is over 1 at the plasmon, so no clear window, in which it would stay under 1, opens there.", "Between 0.5 and 5 eV, a small sphere of it in water absorbs with its most prominent peak at 3.08 eV, where its cross-section for each volume is 211 μm² per μm³ and ε is −3.5 + 1.4i. The sphere's plasmon needs ε₁ near −3.5 and a small ε₂."]}, "run_times": {"this_property": ["r²SCAN single point with independent-particle optics (8 atoms, 784 k-points, 51 empty bands): 25 min on 4 vCPUs (Intel Xeon)."]}}